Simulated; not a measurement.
{"formula": "CsTl2InCl4", "space_group": "P2/m", "property": "spin–orbit splittings at the band edges", "method": {"name": "r²SCAN with spin–orbit coupling", "program": "dft", "known_error": "In our tests on 11 semiconductors with no atom heavier than tellurium, r²SCAN's split-off energies were typically 5% under the measured ones (in Carrier and Wei, arXiv:cond-mat/0403409), while its gaps are usually too narrow, and its spin splittings have had only one test against measurement (Sakano et al., arXiv:1205.3005)."}, "notes": ["The bands, and so the gap, were made self-consistent with spin–orbit coupling, with no atom moved.", "The crystal has an inversion, which with time reversal keeps every level twofold, so no band's spins are split.", "Coordinates of k are in the reciprocal axes of the conventional cell.", "The remaining notes are on the crystal's structure and ground state.", "Without spin–orbit coupling, the gap in r²SCAN+rVV10 of a halide of Tl or Pb is typically about 10% too narrow.", "With spin–orbit coupling a gap in r²SCAN+rVV10 is usually too narrow, so it needn't be nearer the real one than the gap without."], "structure": {"cell": {"a": 7.931, "b": 4.6, "c": 7.968, "beta": 109.52}, "sites": [["Cs", "1a", 0, 0, 0], ["Tl", "1f", 0, 0.5, 0.5], ["Tl", "1g", 0.5, 0, 0.5], ["In", "1e", 0.5, 0.5, 0], ["Cl", "2m", 0.2579, 0, 0.7444], ["Cl", "2n", 0.2654, 0.5, 0.2638]], "relaxed_in": "r²SCAN+rVV10", "starting_structure": "a calculated one from the Alexandria database"}, "values": {"r²SCAN_gap_without_the_coupling_eV": 2.59, "r²SCAN_gap_with_the_coupling_eV": 2.43, "valence_top_at": "zone-boundary point k = (0.5, 0.5, −0.5)", "conduction_bottom_at": "Γ", "valence_spin_splitting_meV": 0, "valence_spin_splitting_coefficient_α_eV_Å": 0, "conduction_spin_splitting_meV": 0, "conduction_spin_splitting_coefficient_α_eV_Å": 0}, "ground_state": {"method": "r²SCAN+rVV10", "program": "dft", "energy_above_hull_meV_per_atom": 93, "magnetic_order": "none"}, "notes_on_the_results": {"notes": ["Without the coupling, neither edge is a threefold level that lies clear of the other bands, so no split-off energy is given."]}, "run_times": {"this_property": ["r²SCAN single point, 2 runs (8 atoms): 8 s (32 k-points) and 17 s (128 k-points) on 4 vCPUs (Intel Xeon).", "r²SCAN single point with band energies (8 atoms, 32 k-points, bands at 100 k-points): 3 s on 16 vCPUs (AMD EPYC).", "r²SCAN single point with band energies (8 atoms, 32 k-points, bands at 23 k-points): 10 s on 4 vCPUs (Intel Xeon).", "r²SCAN+SOC single point with band energies (8 atoms, 32 k-points, with a search for the band edges over many further k-points): 6 s on 16 vCPUs (AMD EPYC).", "Together these used 4.7 vCPU-minutes."]}}